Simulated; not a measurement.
{"formula": "NpOCl4", "space_group": "I4/m", "property": "magnetic ground state among collinear orders", "method": {"name": "r²SCAN+rVV10", "program": "dft", "known_error": "On compounds of Ce, Yb and the actinides in our tests, it told rightly whether a magnet has a net moment or is an antiferromagnet in 29 of 41, and gave moments to 30 of 43 that have no magnetic order."}, "notes": ["The moments are spins alone, and a site's is that within a sphere whose radius is about 0.4 of its atom's shortest bond.", "The values with spin–orbit coupling rest on a further run, with no atom moved and the spins started along c. All the others leave it out. A small change in an actinide's spin doesn't show that the coupling matters little.", "A partly filled 5f shell has several states in r²SCAN, and a calculation can end in one that is up to 0.1 eV per atom above the lowest, with another gap and another ranking of the magnetic orders.", "The moments on neptunium are the spins alone, without the orbital moment, which opposes the spin and is usually as large or larger. The real moments on neptunium, and their order, may be quite different, or they may vanish.", "r²SCAN puts the filled 5f levels of neptunium too high and the empty ones too low, so the real gap may be much wider than r²SCAN's, as it was by 1.5 to 2 eV in our tests of three dioxides.", "With spin–orbit coupling a gap in r²SCAN+rVV10 is usually too narrow, so it needn't be nearer the real one than the gap without."], "caution": "Some of these results are doubtful; see the notes after them.", "values": {"magnetic_order": "antiferromagnetic", "kind_of_order_is_decided_in_this_method": true, "net_moment_μB_per_formula_unit": 0.0, "site_moments_μB": {"Np": [1.14, -1.14], "Cl": [0.06, -0.06]}, "with_spin_orbit": {"sizes_of_spin_moments_μB": {"Np": 1.04}}, "without_it_on_the_same_k_points": {"sizes_of_spin_moments_μB": {"Np": 1.14}}, "list_of_orders": [{"order": "the ground state's order (spins opposed in all of the Np–Np pairs at 4.05 Å and half at 6.52 Å)", "energy_meV_per_magnetic_atom": -11.2}, {"order": "parallel spins", "energy_meV_per_magnetic_atom": 0}, {"order": "spins opposed in none of the Np–Np pairs at 4.05 Å and half at 6.52 Å", "energy_meV_per_magnetic_atom": 0.0}, {"order": "spins opposed in none of the Np–Np pairs at 4.05 Å and all at 6.52 Å", "energy_meV_per_magnetic_atom": 0.1}]}, "structure": {"cell": {"a": 8.758, "c": 4.047}, "sites": [["Np", "2a", 0, 0, 0], ["O", "2b", 0, 0, 0.5], ["Cl", "8h", 0.0727, 0.2708, 0]], "relaxed_in": "r²SCAN+rVV10", "starting_structure": "a calculated one, made by putting other elements into a structure from the Materials Project or the Crystallography Open Database and relaxing it with the learned potential PET-OMat"}, "ground_state": {"method": "r²SCAN+rVV10", "program": "dft", "energy_above_hull_meV_per_atom": 25}, "notes_on_the_results": {"notes": ["By their coarse meshes of k-points, the list's energies can be several meV off.", "The crystal's relaxation moved far from the starting structure.", "Spins are opposed in all of the Np–Np pairs at 4.05 Å. The spins form alternating (101) layers, 3.7 Å apart. The pairs that O bridges at over 140° are Np–O–Np at 4.05 Å (180°), all opposed.", "This is the lowest state found from nine collinear starts. The list's distances and energies, per Np, are from rougher runs with fewer k-points, on the structure relaxed from parallel spins. With the full k-points, and relaxed only where that promised a gain, this state lies 11.2 meV per Np below parallel spins. Relaxing this order promised next to no gain, so its structure is the one to which the parallel start relaxed. The list leaves out the state without moments, which lies at +694."]}}